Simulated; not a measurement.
{"formula": "FrVMo2O8", "space_group": "P-3m1", "property": "effective masses", "method": {"name": "r²SCAN+U without spin–orbit coupling or phonons, as the bare bands' conductivity masses, averaged over each edge's carriers at 300 K", "program": "The DFT code and BoltzTraP2 26.3.1"}, "notes": ["A carrier's mass is the harmonic mean over directions.", "The distance to the next band is the least at one k-point, among the states within 0.1 eV of the edge.", "The masses are averaged over magnetic domains.", "The moments are held in their order, which a real crystal may have lost at 300 K. Another order, even of nearly the same energy, can halve or double a heavy mass.", "Values are capped at 50 mₑ. A heavier mass is only rough, and the interpolation's noise can make it far too light.", "These masses can depend strongly on the U, and with the same U two codes differed by a quarter in one of our tests. Real carriers in such a crystal may hop as small polarons, which are left out.", "The remaining notes are on the crystal's structure and ground state.", "Nearly all the compounds of Fr from which the hull is built are copies of like elements' compounds, so a missing competing phase is likelier than usual.", "In our tests on oxides, the gap in r²SCAN with a U missed measured ones by 0.5 eV on average, and was about as often too wide as too narrow.", "r²SCAN+U can choose the wrong magnetic order, or give one to a crystal that really has none."], "caution": "Some of these results are doubtful; see the notes after them.", "structure": {"cell": {"a": 5.724, "c": 8.297}, "sites": [["Fr", "1a", 0, 0, 0], ["V", "1b", 0, 0, 0.5], ["Mo", "2d", "1/3", "2/3", 0.2937], ["O", "2d", "1/3", "2/3", 0.0858], ["O", "6i", 0.1627, 0.8373, 0.3602]], "relaxed_in": "r²SCAN+U (U = 1 eV on V and 2.7 eV on Mo)", "starting_structure": "a guess, made by putting other elements into another crystal's structure, with its cell estimated from like compounds, by learned potentials and a fit to DFT's volumes"}, "values": {"electron_mass_mₑ": 14, "electron_masses_by_direction_mₑ": {"in the ab plane": 9.9, "along c": "over 50"}, "electron_density_of_states_mass_mₑ": 12, "effective_density_of_conduction_states_at_300_K_per_cm3": 1.1e+21, "distance_to_the_next_conduction_band_of_its_spin_eV": 0.78, "hole_mass_mₑ": 5.7, "hole_masses_by_direction_mₑ": {"in the ab plane": 3.8, "along c": "over 50"}, "hole_density_of_states_mass_mₑ": 9.7, "effective_density_of_valence_states_at_300_K_per_cm3": 7.6e+20, "distance_to_the_next_valence_band_of_its_spin_eV": 0.06}, "ground_state": {"method": "r²SCAN+U", "program": "dft", "energy_above_hull_meV_per_atom": 0, "magnetic_order": "antiferromagnetic"}, "notes_on_the_results": {"notes": ["Electrons: 9.88 mₑ in the ab plane and 130 along c, with a harmonic mean of 14.3. Their density-of-states mass, with all bands and valleys, is 12.1 mₑ. At the edge's own wavevector, the next band of its spin lies 0.82 eV higher. Among the states within 0.1 eV of the edge, that vertical distance falls to about 0.78 eV.", "Holes: 3.78 mₑ in the ab plane and over 4400 along c, with a harmonic mean of 5.67. Their density-of-states mass, with all bands and valleys, is 9.69 mₑ. At the edge's own wavevector, the next band of its spin lies 0.19 eV lower. Among the states within 0.1 eV of the edge, that vertical distance falls to about 0.06 eV.", "HSE06 puts a band edge in another valley, so the masses may differ from these.", "The gap of these bands, 1.36 eV, is well under HSE06's, 2.58, but HSE06 can overstate the gaps of such compounds, so either may be the nearer.", "The magnetic cell is twice as large as the crystal's primitive cell. That folds the bands, so the next band can be the same one, brought from another wavevector."], "on_the_method": {"known_error": "We have no test on magnets or on bands as narrow as its electrons' and holes', whose masses depend strongly on the functional and the U, and whose real carriers often hop as small polarons."}}, "run_times": {"this_property": ["r²SCAN+U single point with band energies, 6 runs (24 atoms, 144 k-points, spin-polarised): from 44 s (bands at 2 k-points) to 4.7 min (bands at 239 k-points) on 16 vCPUs, summing to 15 min.", "BoltzTraP2, band interpolation and Boltzmann transport (24 atoms, 6 bands, 493 irreducible k-points): 4 s on 4 vCPUs (Intel Xeon).", "Together these used 4.0 vCPU-hours."]}}